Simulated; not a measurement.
{"formula": "NaPbVCl6", "space_group": "P312", "property": "band gap", "method": {"name": "HSE06, without phonons or spin–orbit coupling, but for the values that name the coupling", "program": "dft", "known_error": "In our tests on 44 magnetic insulators of 3d metals, HSE06 missed the measured gap, mostly an edge of absorption, by 0.7 eV on average, and was usually too wide."}, "notes": ["Whether the gap is direct is judged in the zone of the magnetic cell, which is twice as large as the crystal's primitive cell and folds its bands.", "Excitations within a partly filled d shell can absorb light far below this gap.", "That is with the moments along c, and is only an estimate, since a magnet's band edges may be other states in the two methods.", "The remaining notes are on the crystal's structure and ground state.", "r²SCAN+U+rVV10 can choose the wrong magnetic order, or give one to a crystal that really has none."], "caution": "The crystal's structure or ground state is in some doubt; see the notes after the results.", "values": {"band_gap_eV": 2.86, "gap_type": "direct", "least_direct_gap_eV": 2.86, "band_gap_with_spin_orbit_eV": 2.84, "sizes_of_the_largest_moments_within_atomic_spheres_μB": {"V": 1.76}}, "structure": {"cell": {"a": 6.665, "c": 5.978}, "sites": [["Na", "1a", 0, 0, 0], ["Pb", "1d", "1/3", "2/3", 0.5], ["V", "1e", "2/3", "1/3", 0], ["Cl", "6l", 0.3679, 0.0434, 0.7692]], "relaxed_in": "r²SCAN+U+rVV10 (U = 1 eV on V)", "starting_structure": "a calculated one from the Alexandria database"}, "ground_state": {"method": "r²SCAN+U+rVV10", "program": "dft", "energy_above_hull_meV_per_atom": 44, "band_gap_eV": 1.54, "band_gap_with_spin_orbit_eV": 1.51, "magnetic_order": "antiferromagnetic", "kind_of_order_is_decided_in_this_method": false}, "notes_on_the_results": {"notes": ["The gap with spin–orbit coupling is HSE06's, less the 0.02 eV that the coupling takes from the gap in r²SCAN+U+rVV10 on this structure.", "The remaining notes are on the crystal's structure and ground state.", "The magnetic order is undecided, since the lowest states are too close to rank with confidence.", "The gap depends on the order: in r²SCAN+U+rVV10 and on the same k-points, another state, with a net moment of 2.0 μB per formula unit, has a gap that is 0.22 eV narrower."]}, "run_times": {"this_property": ["HSE06 single point with band energies (18 atoms, 32 k-points, bands at 1 k-point, spin-polarised): 69 s on 16 vCPUs (Intel Xeon)."]}}